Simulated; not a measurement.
{"formula": "TlCaMnCl5", "space_group": "C2/c", "property": "refractive index and optical absorption", "method": {"name": "r²SCAN+U+rVV10 by independent particles, moved to HSE06's gap, without excitons, local fields, phonons or spin–orbit coupling", "program": "dft", "known_error": "We have no test on magnets, and in our tests on 54 other crystals with direct gaps over 1.2 eV, it missed the refractive index measured below the gap by 3% on average."}, "notes": ["In a magnet one shift for all transitions is crude, and those within an ion's own shell, which colour many such crystals, are missing. If p, d or f levels of Tl form a band edge, spin–orbit coupling mixes them, which can brighten a weak or forbidden transition, though not one that parity forbids, and can shrink the spread between polarisations.", "Spin–orbit coupling, which is left out, narrows the band gap by an estimated 0.30 eV, and may move the onsets by as much.", "The onsets share the error of HSE06's gap. In our tests on 44 magnetic insulators of 3d metals, HSE06 missed the measured gap, mostly an edge of absorption, by 0.7 eV on average, and was usually too wide.", "Coordinates of k are in the reciprocal axes of the conventional cell.", "The remaining notes are on the crystal's structure and ground state.", "In our tests on five chlorides and bromides, the gap in r²SCAN with a U was up to 1.5 eV too narrow.", "With spin–orbit coupling a gap in r²SCAN+U+rVV10 is usually too narrow, so it needn't be nearer the real one than the gap without.", "r²SCAN+U+rVV10 can choose the wrong magnetic order, or give one to a crystal that really has none."], "caution": "The crystal's structure or ground state is in some doubt; see the notes after the results.", "values": {"refractive_index_at_long_wavelengths": 1.76, "electronic_permittivity": 3.1, "refractive_index_at_589_nm": 1.79, "refractive_index_at_589_nm_by_polarisation": {"at 25° from c": 1.77, "at 47° from a": 1.8, "along b": 1.81}, "birefringence_at_long_wavelengths": 0.035, "birefringence_at_589_nm": 0.038, "abbe_number": 33, "onset_of_direct_absorption_at_1_per_μm_eV": 5.42, "onset_above_band_gap_eV": 0.03, "onset_of_direct_absorption_at_10_per_μm_eV": 5.78, "direct_absorption_at_589_nm_per_μm": 0, "efficiency_of_an_ideal_solar_cell_0.5_μm_thick_by_direct_absorption_percent": 0.0}, "structure": {"cell": {"a": 8.756, "b": 11.974, "c": 9.573, "beta": 111.59}, "sites": [["Tl", "4e", 0, 0.3448, 0.25], ["Ca", "4a", 0, 0, 0], ["Mn", "4e", 0, 0.6803, 0.25], ["Cl", "4e", 0, 0.091, 0.25], ["Cl", "8f", 0.1217, 0.2066, 0.6163], ["Cl", "8f", 0.1817, 0.4307, 0.9482]], "relaxed_in": "r²SCAN+U+rVV10 (U = 1.7 eV on Mn)", "starting_structure": "a calculated one from the Alexandria database"}, "ground_state": {"method": "r²SCAN+U+rVV10", "program": "dft", "energy_above_hull_meV_per_atom": 63, "magnetic_order": "antiferromagnetic", "kind_of_order_is_decided_in_this_method": false}, "notes_on_the_results": {"notes": ["Every transition is moved up by 0.72 eV, which makes the least direct gap 5.39 eV, as in HSE06. That is also its band gap.", "The transition across r²SCAN+U+rVV10's least direct gap, at a point near k = (0.32, 0, −0.36), is weak: its Kane energy 2|p|²/m is 0.26 eV, as a mean over polarisations. The first transition at that point whose mean Kane energy is 1 eV or more lies 1.01 eV higher.", "Some polarisation reaches 1 per μm at 5.39 eV, and at 5.65 eV all of them do, a spread of 0.26 eV. The first polarisation lies at 11° from a and the last at 35° from c, 66° apart.", "Up to 12 eV, the mean ε₂, smoothed by 0.1 eV, has peaks of 4.9 at 7.1 eV and 3.0 at 9.8 eV.", "The remaining notes are on the crystal's structure and ground state.", "The magnetic order is undecided, since the lowest states are too close to rank with confidence.", "The gap depends on the order: in r²SCAN+U+rVV10 and on the same k-points, another state, with a net moment of 5.0 μB per formula unit, has a gap that is 0.05 eV narrower."]}, "run_times": {"this_property": ["HSE06 single point with band energies (16 atoms, 18 k-points, bands at 6 k-points, spin-polarised): 98 s on 16 vCPUs (Intel Xeon).", "r²SCAN+U+rVV10 single point with independent-particle optics (16 atoms, 100 k-points, 176 bands, k·p interpolation between the k-points, spin-polarised): 69 s on 16 vCPUs (AMD EPYC).", "r²SCAN+U+rVV10 single point with independent-particle optics (16 atoms, 100 k-points, 1 k-point for the optics, 66 empty bands, spin-polarised): 2.1 min on 16 vCPUs (Intel Xeon).", "Together these used 79 vCPU-minutes."]}}